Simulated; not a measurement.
{"formula": "Zr2Ni2InSb", "space_group": "I-42d", "property": "piezoelectric response", "method": {"name": "r²SCAN, from the Berry phases and stresses of strained cells, the Born charges and the vibrations at Γ, at 0 K", "program": "dft", "known_error": "In our tests of r²SCAN on three crystals like wurtzite, d₃₃ was 2 to 20% from the measured one, and a soft crystal's coefficients, or those whose electrons' and atoms' parts largely cancel, can be much further off."}, "notes": ["The coefficients are the independent ones of one domain, in Voigt's notation, with x along a and y in the plane of a and b. e is for a held strain, and d for a free crystal. Both change sign in the inverted crystal.", "The values leave out spin–orbit coupling.", "The remaining notes are on the crystal's structure and ground state.", "In an intermetallic compound, boride, carbide or silicide of a transition metal, the gap in r²SCAN can be too wide as well as too narrow."], "values": {"largest_longitudinal_e_C_per_m2": 0.1, "largest_longitudinal_d_pC_per_N": 0.7, "largest_shear_d_pC_per_N": 1.3, "size_of_hydrostatic_d_pC_per_N": 0.0, "largest_longitudinal_g_mV_m_per_N": 3.0, "largest_thickness_coupling_k2_percent": 0.0, "largest_shear_thickness_coupling_k2_percent": 0.0, "largest_clamped_film_e31f_C_per_m2": 0.1, "largest_harvesting_figure_GPa": 0.05, "e_C_per_m2": {"e14": 0.09, "e36": 0.08}, "d_pC_per_N": {"d14": 1.3, "d36": 1.1}, "elastic_constants_GPa": {"C11": 251, "C12": 69.1, "C13": 70.1, "C33": 246, "C44": 69.8, "C66": 70.3}}, "structure": {"cell": {"a": 6.107, "c": 12.239}, "sites": [["Zr", "8c", 0, 0, 0.2459], ["Ni", "8d", 0.2598, 0.25, 0.125], ["In", "4a", 0, 0, 0], ["Sb", "4b", 0, 0, 0.5]], "relaxed_in": "r²SCAN", "starting_structure": "a calculated one from the Open Quantum Materials Database"}, "ground_state": {"method": "r²SCAN", "program": "dft", "energy_above_hull_meV_per_atom": 0, "magnetic_order": "none"}, "notes_on_the_results": {"notes": ["The longitudinal e is largest in size along (x, y, z) = (0.58, 0.58, 0.58), at +0.10 C/m². Of that, +0.05 comes from the electrons with the atoms held, and +0.05 from the atoms' shifts.", "A plate's most nearly longitudinal thickness vibration has a coupling k² of under 0.1%, however the plate is cut. A shear thickness vibration's k² is under 0.1% in any cut.", "In a film that its substrate holds in the plane, the transverse coefficient e₃₁,f, which is the charge on its faces for a stretch in the plane, is up to 0.10 C/m² in size, with the film's normal along (x, y, z) = (0.39, 0.83, 0.40). With that normal, e₃₁,f is −0.10 C/m² for a stretch along (x, y, z) = (−0.69, −0.02, 0.72), against −0.02 for one across that. Of the −0.10, −0.05 comes from the electrons with the atoms held, and −0.05 from the atoms' shifts, to which the vibration at 222 cm⁻¹ (51% Ni, 28% Zr and 19% Sb, by kinetic energy) gives −0.06. The harvesting figure e₃₁,f²/ε is under 0.1 GPa.", "In size, the largest longitudinal d is 0.7 pC/N, along (x, y, z) = (0.58, 0.58, 0.58). The largest voltage coefficient g of a plate with electrodes on its faces, which is d over the free crystal's permittivity, both along its normal, is 3.0 mV m/N, along (x, y, z) = (0.58, 0.58, 0.58). The largest shear coefficient of any cut is 1.3 pC/N in size, with the field along a, and the shear in the plane normal to the field. The crystal isn't polar, so an equal pressure on all sides gives no polarisation."]}, "run_times": {"this_property": ["r²SCAN DFPT Γ-point phonons, permittivity and Born charges with their ground state (12 atoms, 200 k-points, further k-points of its own for the field's response): 2.7 min on 16 vCPUs (AMD EPYC).", "r²SCAN single point with Berry-phase polarisation (12 atoms, 8×8×8 k-mesh): 39 s on 4 vCPUs (AMD EPYC).", "r²SCAN single point with Berry-phase polarisation, 4 runs (12 atoms, 8×8×8 k-mesh): 25 to 36 s each on 16 vCPUs (AMD EPYC), summing to 1.9 min.", "Together these used 77 vCPU-minutes."]}}